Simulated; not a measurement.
{"formula": "Ir2TaSi", "space_group": "Cmcm", "property": "Mössbauer parameters", "of": {"nucleus": "193Ir"}, "method": {"name": "r²SCAN", "program": "dft", "known_error": "These runs use's own PAW data, which differ from the ground state's."}, "notes": ["Spin–orbit coupling is left out, which can move the gradients at and beside Ir and Ta. In our tests it moved some heavy elements' by next to nothing, and Bi's in Bi₂Se₃ by over half."], "structure": {"cell": {"a": 3.696, "b": 9.38, "c": 6.786}, "sites": [["Ir", "8f", 0, 0.1376, 0.0433], ["Ta", "4c", 0, 0.4428, 0.25], ["Si", "4c", 0, 0.7244, 0.25]], "relaxed_in": "r²SCAN", "starting_structure": "a calculated one from the Alexandria database"}, "values": {"sites": {"Ir": {"isomer_shift_mm_per_s": 0.21, "quadrupole_splitting_mm_per_s": 1.54, "Vzz_1e21_V_per_m2": 9.85, "asymmetry": 0.28, "Vzz_axis": "along a"}}}, "ground_state": {"method": "r²SCAN", "program": "dft", "energy_above_hull_meV_per_atom": 69, "magnetic_order": "none"}, "notes_on_the_results": {"notes": ["The parameters are for atoms at rest. Velocities are for the γ ray of 73 keV. The splitting has the sign of eQVzz, for the ground level's tabulated quadrupole moment Q of +751 mb (Stone, IAEA, INDC(NDS)-0833, 2021).", "By Löwdin's projections in the DFT code, Ir's d orbitals hold 8.02 electrons, and dxy + dx²−y² − (dxz + dyz)/2 − dz² is −0.04, with z along the axis of Vzz. These counts move charge from anions to cations, so they compare only between sites with like neighbours, and to about 0.03 electron. A positive imbalance makes Vzz more positive, but uneven p orbitals, which aren't counted, often outweigh it.", "The isomer shift is against Ir metal, from the density at the nucleus by a straight line that is fitted to the measured shifts of 7 sites. So few sites make the known error itself unsure, and five of them are complex ions, which we calculated in salts of our own choice."]}, "run_times": {"this_property": ["r²SCAN single point with electric field gradients (8 atoms, 3,402 k-points): 3.0 min on 4 vCPUs (Intel Xeon).", "r²SCAN single point with electric field gradients on a coarser k-mesh as a check (8 atoms, 1,728 k-points): 46 s on 4 vCPUs (Intel Xeon).", "r²SCAN single point (8 atoms, 800 k-points): 27 s on 4 vCPUs (AMD EPYC).", "Together these used 17 vCPU-minutes."]}}